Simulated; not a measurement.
{"formula": "TiRhIrCu", "space_group": "F-43m", "property": "Mössbauer parameters", "of": {"nucleus": "193Ir"}, "method": {"name": "r²SCAN", "program": "dft", "known_error": "In our tests its isomer shifts missed 7 measured ones by 0.12 mm/s on average, of a range of 2.5, but none was in an alloy."}, "notes": ["The parameters are for atoms at rest. They are calculated with harder PAW data than usual. Velocities are for the γ ray of 73 keV.", "The isomer shift is against Ir metal, from the density at the nucleus by a straight line that is fitted to the measured shifts of 7 sites. So few sites make the known error itself unsure, and five of them are complex ions, which we calculated in salts of our own choice.", "The values leave out spin–orbit coupling."], "structure": {"cell": {"a": 6.027}, "sites": [["Ti", "4a", 0, 0, 0], ["Rh", "4c", 0.25, 0.25, 0.25], ["Ir", "4d", 0.75, 0.75, 0.75], ["Cu", "4b", 0.5, 0.5, 0.5]], "relaxed_in": "r²SCAN", "starting_structure": "a calculated one from the Alexandria database"}, "values": {"sites": {"Ir": {"isomer_shift_mm_per_s": 0.53, "quadrupole_splitting_mm_per_s": 0}}}, "ground_state": {"method": "r²SCAN", "program": "dft", "energy_above_hull_meV_per_atom": 76, "magnetic_order": "none"}, "notes_on_the_results": {"notes": ["By Löwdin's projections, Ir's d orbitals hold 8.12 electrons. These counts move charge from anions to cations, so they compare only between sites with like neighbours, and to about 0.03 electron."]}, "run_times": {"this_property": ["r²SCAN single point with electric field gradients, 2 runs (4 atoms, 800 eV cutoff): 53 s (19×19×19 k-mesh) and 4.7 min (26×26×26 k-mesh) on 4 vCPUs (Intel Xeon).", "r²SCAN single point (4 atoms, 16×16×16 k-mesh): 38 s on 4 vCPUs (Intel Xeon).", "Together these used 25 vCPU-minutes."]}}